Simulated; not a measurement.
{"property": "core-level binding energies and their shifts (XPS)", "surface": "α-cristobalite SiO₂(101) with 4.9 single silanols per nm²", "species": "What this step leaves on the surface.", "step": "Surface group's replacement, on α-cristobalite SiO₂(101) with 4.9 single silanols per nm²: EtSH replaces a surface OH with SEt, releasing H₂O", "equation": "OH* + EtSH → SEt* + H₂O", "notation": "A star marks what is bound to the surface.", "molecules": ["EtSH, ethanethiol", "H₂O, water"], "structure_from": "r²SCAN+rVV10 in our DFT code relaxed it, after a search with a learned potential. In that functional the step's energy is +0.35 eV, where a negative one is downhill. That doesn't show that the step occurs, and the product may have lower forms.", "series": ["Core levels after a step on several surfaces: EtSH replaces a surface OH with SEt, releasing H₂O, changing the surface", "Core levels after a step on α-cristobalite SiO₂(101) with 4.9 single silanols per nm²: HY replaces a surface OH with Y, releasing H₂O, changing the molecule HY"], "slab": "The slab was cut from the bulk crystal, with two sheets of tetrahedra. Its lowest layers are held at the bulk's places, and their cut bonds are capped with H. Its top was annealed with the learned potential PET-MAD-S 1.6, and r²SCAN+rVV10 then chose among several forms. Here its cell has 63 O, 32 Si, 20 H, 2 C and S in all, on 1.63 nm², which makes 0.61 of the added species per nm².", "definition": "A binding energy is the energy that takes one electron out of that atom's core shell, with the other electrons relaxed and the nuclei held, as in the main line of an X-ray photoelectron spectrum (XPS). It counts from the clean face's vacuum level, with the substrate's own lines held where they are on the clean face, as spectra are aligned in practice. A measured spectrum counts from the sample's Fermi level, and so lies several eV lower, so it's the distances between the lines here, the substrate's included, that compare with one. A shift is this line less the other, so that a positive one is a higher binding energy. Its initial-state part is the change in the depth of the shell's Kohn–Sham level without a hole, and its final-state part is the rest, which is negative where the hole is better screened. Satellites, multiplets and vibrations are left out.", "method": "Plane-wave PAW DFT in VASP 6.6.1, in r²SCAN, HSE06 and PBEsol, all on that one structure, with a cutoff of 450 eV, real-space projectors, Gaussian smearing of 0.05 eV, the Γ point, and the Coulomb kernel cut off across the vacuum. The PAW files are O, Si_GW, H, C and S_GW. Each energy is the difference of two self-consistent total energies, with and without the hole (ΔSCF). The hole is spherical and has no spin, and the rest of the core is frozen. The runs have no spin. The electron leaves the slab. Our own classical correction turns the thin slab, with a hole in every cell, into a thick solid with one hole. It treats the hole as a charge in a layered dielectric (after Komsa and Pasquarello, Phys. Rev. Lett. 110, 095505, 2013), whose permittivity is the slab's own answer to a field in r²SCAN. With a hole the bands' fillings are held, with few or no empty bands, so VASP's warnings of too few bands and of their order are expected. The energy is minimised until a step gains under 3 meV, or for at most 16 steps (twice, if those still gain over 30), in PBEsol from the ground state's orbitals, and then in each other functional from the last one's. That aims at the state which grows out of the ground state, though where the hole pulls an empty level down, electrons can drift into it. Charges are Bader's, from critic2, and count the hole's own. They're only a rough guide to a shift, since a hole makes its atom's basin swell, and the border between two atoms of one element moves easily. So a species' gain of Bader electrons overstates what the hole draws from the slab, most of all where its atom is bonded to the surface. A bond here is a distance within about 0.4 Å of the sum of two covalent radii.", "scale": "The calculation gives only differences, so each functional is made to match one measured line of each element, which no shift depends on: S 2p3/2 at 170.2 eV in H2S gas (as given by Jolly, 1980); C 1s at 290.84 eV in CH4 gas (as given by Wang and Chong, 2025); Si 2p3/2 at 107.1 eV in SiH4 gas (our estimate from the 107.3 eV that Ozaki et al., 2016 give for Si 2p, which we take for the doublet's centre); O 1s at 539.9 eV in H2O gas (as given by Ozaki et al., 2016).", "known_errors": "Our lab check was on OH, water and small molecules on oxides, half of them on TiO₂. r²SCAN missed 14 measured shifts between two lines of one element in one sample by 0.30 eV on average, or 11% of their mean size (HSE06 by 0.31 eV and PBEsol by 0.29 eV), and by 1.1 at most, and had the right sign in 14 of the 14 of 0.2 eV or more. It missed 4 distances between lines of unlike elements by 0.34 eV on average, or 0.16% (HSE06 by 0.26 eV and PBEsol by 0.53 eV), and by 0.5 at most. That met our own marks. It had no case like this one, with such a species on this sort of substrate, so these values' errors may be larger. On the molecules by which we chose the PAW files, r²SCAN's shifts differed on average from those of all-electron PySCF, whose whole core relaxes, by 0.29 eV for S (6%; 6 molecules; 0.05 eV in the final-state part alone), 0.05 eV for C (1%; 10 molecules; 0.03 eV in the final-state part alone), 0.18 eV for Si (7%; 6 molecules; 0.11 eV in the final-state part alone) and 0.03 eV for O (2%; 8 molecules; 0.05 eV in the final-state part alone). In tests on a few insulators and semiconductors, a line moved by 0.03 eV on average and 0.16 at most with the holes twice as far apart, at the same coverage (21 holes, in PBEsol); by 0.03 eV on average and 0.10 at most with a thicker slab (9 holes, in PBEsol); by 0.01 eV on average and 0.08 at most with a finer k-mesh (15 holes, in PBEsol); by 0.03 eV on average and 0.13 at most with a cutoff of 600 eV and exact projectors (9 holes, in r²SCAN). Between our thin slabs of one compound, the distance of the substrate's own lines from each other varies by up to about 0.4 eV (0.7 in SrTiO₃). No shift of a surface species from a free molecule was checked against measurements, and such a one also has the error of the face's vacuum level. The lines are for this coverage, and include the field of the species in the other cells. In three PBEsol tests outside metals, a quarter of the coverage moved a line by 0.14 to 0.37 eV, or 14 to 27% of the species' change to the vacuum level. A line also depends on its structure: bonds 0.02 Å shorter moved one molecule's Hf 4f by 0.22 eV.", "substrate": {"about": "Its own lines are of a hole on one atom near the clean slab's middle, which is only 4 Å under its outermost atoms, moved by their initial-state shifts to the mean of that element's atoms there.", "binding_energy_eV": {"Si 2p3/2": {"r²SCAN": 108.64, "HSE06": 108.69, "PBEsol": 108.4}, "O 1s": {"r²SCAN": 537.97, "HSE06": 537.95, "PBEsol": 537.94}}, "electronic_permittivity_in_the_slab's_middle_in_r²SCAN": 2.2, "change_of_the_vacuum_level_from_the_clean_face's_in_r²SCAN_eV": -0.24}, "lines": [{"line": "S 2p3/2", "atom": "S1", "which_is": "S in C2H5S, bonded to C, and to Si of the surface", "atoms_like_it_with_itself": 1, "bond_lengths_ang": {"C": [1.85], "surface Si": [2.12]}, "hydrogen_bonds": ["accepted from O, 2.58 Å from the H"], "height_over_the_clean_face's_outermost_heavy_atom_ang": 0.2, "binding_energy_eV": {"r²SCAN": 168.51, "HSE06": 168.55, "PBEsol": 168.55}, "shifts": [{"from": "free EtSH's S bonded to H and C", "eV": {"r²SCAN": -0.66, "HSE06": -0.64, "PBEsol": -0.66}, "initial-state_part_in_r²SCAN_eV": 0.71, "final-state_part_in_r²SCAN_eV": -1.37}], "in_r²SCAN": {"bader_charge_without_and_with_the_hole_e": [-0.79, -0.43], "species'_gain_of_bader_electrons_with_the_hole": 0.23, "correction_for_the_hole's_images_already_included_eV": 2.05}}, {"line": "C 1s", "atom": "C2", "which_is": "C in C2H5S, bonded to 2 H, C and S", "atoms_like_it_with_itself": 1, "bond_lengths_ang": {"H": [1.09, 1.09], "C": [1.52], "S": [1.85]}, "height_over_the_clean_face's_outermost_heavy_atom_ang": 1.2, "binding_energy_eV": {"r²SCAN": 291.26, "HSE06": 291.3, "PBEsol": 291.23}, "shifts": [{"from": "free EtSH's C bonded to 2 H, C and S", "eV": {"r²SCAN": -0.28, "HSE06": -0.26, "PBEsol": -0.35}, "initial-state_part_in_r²SCAN_eV": 0.68, "final-state_part_in_r²SCAN_eV": -0.96}], "in_r²SCAN": {"bader_charge_without_and_with_the_hole_e": [-0.06, -1.06], "species'_gain_of_bader_electrons_with_the_hole": 0.15, "correction_for_the_hole's_images_already_included_eV": 2.13}}, {"line": "C 1s", "atom": "C3", "which_is": "C in C2H5S, bonded to 3 H and C", "atoms_like_it_with_itself": 1, "bond_lengths_ang": {"H": [1.09, 1.09, 1.09], "C": [1.52]}, "height_over_the_clean_face's_outermost_heavy_atom_ang": 1.1, "binding_energy_eV": {"r²SCAN": 290.42, "HSE06": 290.43, "PBEsol": 290.38}, "shifts": [{"from": "free EtSH's C bonded to 3 H and C", "eV": {"r²SCAN": -0.48, "HSE06": -0.48, "PBEsol": -0.54}, "initial-state_part_in_r²SCAN_eV": 0.35, "final-state_part_in_r²SCAN_eV": -0.83}], "in_r²SCAN": {"bader_charge_without_and_with_the_hole_e": [-0.01, -1.09], "species'_gain_of_bader_electrons_with_the_hole": 0.1, "correction_for_the_hole's_images_already_included_eV": 2.15}}, {"line": "Si 2p3/2", "atom": "Si4", "which_is": "surface Si bonded to 3 O, and to S of the species", "atoms_like_it_with_itself": 1, "bond_lengths_ang": {"O": [1.61, 1.62, 1.62], "species S": [2.12]}, "height_over_the_clean_face's_outermost_heavy_atom_ang": -1.8, "binding_energy_eV": {"r²SCAN": 108.35, "HSE06": 108.41, "PBEsol": 108.14}, "shifts": [{"from": "the substrate's own line", "eV": {"r²SCAN": -0.29, "HSE06": -0.28, "PBEsol": -0.26}, "initial-state_part_in_r²SCAN_eV": 0.1, "final-state_part_in_r²SCAN_eV": -0.39}], "in_r²SCAN": {"bader_charge_without_and_with_the_hole_e": [3.11, 2.9], "correction_for_the_hole's_images_already_included_eV": 1.95}}], "agreement_of_the_functionals": {"shifts_whose_sign_they_agree_on": 4, "shifts_whose_sign_they_disagree_on": 0, "their_mean_span": "0.05 eV, or 12% of the shifts' mean size"}, "clean_face's_top_atoms'_binding_energies_in_r²SCAN_eV": ["Si bonded to 4 O, 1.4 Å deep: 108.74", "Si bonded to 4 O, 1.8 Å deep: 108.64", "Si bonded to 4 O, 2.3 Å deep: 108.73", "Si bonded to 4 O, 2.9 Å deep: 108.63"], "structure": {"about": "In Å, with z along the outward normal. The atoms with lines are numbered, and the rest of the species and the slab's nearest atoms follow.", "cell_ang": [[12.857, 0.0, 0.0], [-2.052, 12.692, 0.0], [0.0, 0.0, 21.0]], "atoms": ["S1 0.00 0.00 0.00", "C2 -0.25 -1.57 0.94", "C3 -1.67 -2.10 0.90", "Si4 -0.23 -0.70 -1.99", "H -1.74 -2.99 1.53", "H -2.38 -1.35 1.26", "H -1.96 -2.38 -0.11", "H 0.05 -1.31 1.95", "H 0.47 -2.30 0.55", "O 0.62 -2.06 -2.14", "O 0.33 0.46 -2.97", "O -1.75 -1.09 -2.39", "H 2.58 0.11 0.10", "O -0.53 -4.40 -1.55", "O -4.24 -1.21 -1.54", "H 0.11 2.93 0.23", "Si -3.22 -0.43 -2.52", "O -3.12 -4.49 -2.00", "Si 0.50 -3.63 -2.53", "Si 1.13 1.87 -3.05", "O 3.52 -3.23 -0.49", "Si -1.82 -5.38 -1.63", "O -3.06 1.13 -2.12", "O 3.47 0.43 -0.10", "O -2.18 -6.06 -0.20"]}, "run_times": ["the ground state of a slab in VASP, in PBEsol and then r²SCAN and then HSE06, with its answer to a field (118 atoms): 2,238 s on 16 vCPUs (Intel Xeon).", "a core hole of a slab in VASP, in PBEsol and then r²SCAN and then HSE06, 4 runs (118 atoms): 552 to 681 s each on 16 vCPUs (AMD EPYC, Intel Xeon)."]}